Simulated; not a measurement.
{"step": "H2* → 2 H*", "covered_by": "tmm*, 2 in the cell, or 1.9 a nm²", "abbreviations": {"tmm": "trimethylenemethane, C4H6"}, "face": "RuAl(100)", "about": "Part of a network of reactions for the thermal atomic layer deposition of RuAl on itself. The slab was cut from the crystal at rev-vdW-DF2's lattice (a = 2.993 Å), and is 8.8 Å thick, with its lowest 57% of atoms held and Al outermost. In rev-vdW-DF2 it had the lowest surface energy of 8 endings of 5 low-index faces that aren't polar, each in its smallest cell, at chemical potentials midway between those of the film's equilibria with its two neighbouring solids. In rev-vdW-DF2's tests of this slab with Cl, CO and an adatom, a finer k-mesh than the energies' moved an energy of adsorption by up to 0.02 eV (0.9%), a wider cell (where the site was the same) by 0.02 eV (0.9%), and more held layers by 0.02 eV (1.2%), where the percentages are of those energies' mean size.", "method": "Plane-wave PAW DFT in our DFT code. rev-vdW-DF2 made the structures and vibrations, from starts that learned potentials proposed, and r²SCAN+rVV10, optB88-vdW and RPBE are single points on those structures. optB88-vdW is close kin to rev-vdW-DF2, so their agreement shows little. RPBE has no dispersion, so it binds large fragments too weakly, to the slab and to each other. A star marks what is adsorbed. Energies are electronic, with no zero-point energy unless they say so. PET-MAD ran with D3 dispersion. The slab is Al48Ru36, with its lowest 48 atoms held, in a cell of 1.07 nm² by 25 Å, with a dipole correction. Its k-mesh is 2×2 shifted for structures and 3×3 for energies, which are extrapolated from a Gaussian smearing of 0.2 eV. Each energy had a search for lower electronic states. rev-vdW-DF2's also tested for a magnet, and the other methods have spin only where it found one. In a bond or a structure the slab's atoms are marked (s) and the layer's (l), and z is from the slab's highest atom under the layer alone. Atoms count as bonded within 1.22 times the sum of their covalent radii plus 0.1 Å, and hollows of different stacking aren't told apart. Wavenumbers are with the slab held still, so by the reduced mass the stretch of a bond to one of its atoms is too low, by up to about half where that atom is much the lighter. The layer is held still too, so the stretch of a heavy atom's bond to one of its light atoms can be several times too low. The layer's copies are spectators, and whatever the equation names is added to them. Every structure has that same count, which stay whole on the slab but are arranged anew, and its energy is taken against the layer alone, as its own search arranged it, which needn't be the lowest way. What is added can squeeze the spectators into the rest of a small cell, which can cost more than on a wide face at this coverage. Only a metal atom that is added, bare or in a complex, may bond to spectators, and not if one of its ligands is their like. Any other bond to one counts as another species, and so as another step. Whether such a layer would form, or last at a process's temperature, isn't tested here. Each reactant and product is at its lowest found, in a cell of its own with the whole layer. But H2* was sought by landing the free molecule, so a lower form may lie behind a barrier. A path may pass through such a form, and the values still count from the given one.", "the_layer_alone_in_rev-vdW-DF2": {"copies_by_their_bonds": {"C to 1 Al (×3)": 2}}, "search": "The learned potential PET-MAD began 18 scans and 40 guesses with the bonds half made, tried tops in 96 further arrangements of the spectators, and refined the lowest. DFT tried 3 of its lowest paths, and a lower one may exist. Moves between sites, of the spectators too, are taken to be faster than the step.", "known_errors": ["Against 15 barriers of small molecules on Ru, Rh, Ir and NiAl, derived from measurements (three are those of functionals that match molecular beams, one of them RPBE), the mean absolute error was 0.41 eV (46% of the mean size) in rev-vdW-DF2, 0.50 (55%) in r²SCAN+rVV10, 0.35 (39%) in optB88-vdW and 0.16 (18%) in RPBE. On average rev-vdW-DF2 put the 7 from the gas 0.56 eV (77%) too low, the 5 splittings on the surface 0.29 eV (31%) too low and the 3 recombinations 0.28 eV (22%) too high. In rev-vdW-DF2, 29 differences between them of over 0.2 eV (0.87 on average) were 58% off, and 86% had the right sign. So rev-vdW-DF2 missed our pass mark (0.2 eV and 25%, with differences under 50% off and 85% right in sign). RPBE met it. Trends between faces are barely tested. No measured case had a halogen, a precursor or a large ligand, or was on Mo or a silicide.", "That check is of clean faces. Among spectators only two values were checked, water's binding among O on Ru and CO's barrier to burning among O on Rh (with 0.44 of a layer, against the measured 0.5), and the mean absolute error was 0.18 eV (20% of the mean size) in rev-vdW-DF2, 0.33 (37%) in r²SCAN+rVV10, 0.18 (21%) in optB88-vdW and 0.27 (30%) in RPBE. These are too few for a pass.", "A lower arrangement may exist. A fragment that is no step's reactant has seldom had such a start.", "Of 161 random states and tops on covered faces, a search twice as long from another seed found one lower by over 0.1 eV for 29 (18%), by 1.12 eV at most, and only a higher one for 25. It found one for 1 of the 2 that had none.", "In 14 random cases with no spin in the narrower cells, VASP's r²SCAN+rVV10 gave the saddles' heights over their two ends within 0.008 eV of this program's on average (1.0% of their mean size), and 0.04 eV at worst."], "outcome": "The top is a saddle that was converged on DFT's forces, with a negative curvature along its mode. DFT relaxations from its two sides gave the structures before and after it. Those could stop at 0.05 eV/Å, so either may be a shelf and no true minimum.", "top_above_the_reactants_eV": {"covered": {"rev-vdW-DF2": 0.79, "r²SCAN+rVV10": 0.75, "optB88-vdW": 0.85, "RPBE": 0.92, "range": "0.17 eV, 21% of their mean size (0.10 eV without RPBE)"}, "clean": {"rev-vdW-DF2": 0.86, "r²SCAN+rVV10": 0.84, "optB88-vdW": 0.91, "RPBE": 0.98}}, "top_above_the_free_molecule_eV": {"covered": {"rev-vdW-DF2": 0.72, "r²SCAN+rVV10": 0.69, "optB88-vdW": 0.76, "RPBE": 0.94, "range": "0.25 eV, 32% of their mean size (0.07 eV without RPBE)", "signs": "agree"}, "clean": {"rev-vdW-DF2": 0.81, "r²SCAN+rVV10": 0.8, "optB88-vdW": 0.86, "RPBE": 0.98}}, "top_above_the_products_eV": {"covered": {"rev-vdW-DF2": 1.08, "r²SCAN+rVV10": 0.91, "optB88-vdW": 1.25, "RPBE": 1.18, "range": "0.34 eV, 31% of their mean size (0.34 eV without RPBE)"}, "clean": {"rev-vdW-DF2": 1.19, "r²SCAN+rVV10": 1.0, "optB88-vdW": 1.35, "RPBE": 1.31}}, "reaction_energy_eV": {"covered": {"rev-vdW-DF2": -0.29, "r²SCAN+rVV10": -0.16, "optB88-vdW": -0.39, "RPBE": -0.25, "range": "0.23 eV, 84% of their mean size (0.23 eV without RPBE)", "signs": "agree"}, "clean": {"rev-vdW-DF2": -0.34, "r²SCAN+rVV10": -0.15, "optB88-vdW": -0.44, "RPBE": -0.33}}, "rise_of_the_top_from_the_clean_face_eV": {"rev-vdW-DF2": -0.09, "r²SCAN+rVV10": -0.11, "optB88-vdW": -0.1, "RPBE": -0.05, "range": "0.06 eV, of values near zero (0.02 eV without RPBE)", "signs": "agree"}, "rates": {"about": "By transition-state theory, at kT/h over the highest in free energy of the top and the two sides, with no tunnelling, diffusion or count of equivalent paths. Where two fragments meet, a constant is per site, and is to be multiplied by both coverages. The adsorbate's atoms vibrate harmonically on a rigid slab, with imaginary modes and those under 50 cm⁻¹ raised to that, which understates the entropy of what is loosely bound. They leave out the layer's own vibrations and the entropy of its arrangements.", "°C": [200, 300, 400], "forward": {"rev-vdW-DF2_zero_point_change_to_the_top_eV": -0.01, "rev-vdW-DF2_prefactor_over_the_top_at_300_°C_per_s": "2.8e+10", "log10_rate_constant_per_s": {"rev-vdW-DF2": [2.3, 3.6, 4.5], "r²SCAN+rVV10": [2.7, 3.9, 4.8], "optB88-vdW": [1.6, 3.1, 4.0], "RPBE": [0.9, 2.4, 3.5], "range": [1.8, 1.5, 1.3], "range_without_RPBE": [1.1, 0.8, 0.8]}}, "backward": {"rev-vdW-DF2_zero_point_change_to_the_top_eV": -0.04, "rev-vdW-DF2_prefactor_over_the_top_at_300_°C_per_s": "6.5e+12", "log10_rate_constant_per_s": {"rev-vdW-DF2": [1.7, 3.6, 5.0], "r²SCAN+rVV10": [3.5, 5.1, 6.3], "optB88-vdW": [-0.1, 2.2, 3.8], "RPBE": [0.7, 2.8, 4.3], "range": [3.6, 2.9, 2.5], "range_without_RPBE": [3.6, 2.9, 2.5]}}, "from_the_gas": {"about": "Of an ideal gas that is trapped at every collision, and then either leaves or takes this step, on 15 sites a nm². It assumes a free way to where the path begins, which may be a ready hole in the layer, so the real chance may be orders of magnitude lower.", "collisions_per_site_and_s_at_10_Pa": [57000.0, 52000.0, 48000.0], "log10_chance_per_collision_if_the_way_in_is_free": {"rev-vdW-DF2": [-9.4, -8.1, -7.1], "r²SCAN+rVV10": [-9.1, -7.8, -6.9], "optB88-vdW": [-9.8, -8.5, -7.5], "RPBE": [-11.7, -10.0, -8.8], "range": [2.6, 2.2, 1.9], "range_without_RPBE": [0.7, 0.7, 0.6]}}}, "in_rev-vdW-DF2": {"apart": {"H2*": "it lies clear of the slab", "H*": "H to 1 Al"}, "along_the_path": {"before": {"eV_against_the_top_on_the_structures_mesh": -0.76, "parting_H1–H2_Å": 0.75, "bonded": "it lies clear of the slab"}, "top": {"eV_against_the_top_on_the_structures_mesh": 0.0, "parting_H1–H2_Å": 1.06, "bonded": "H to 1 Al (×2)"}, "after": {"eV_against_the_top_on_the_structures_mesh": -1.14, "parting_H1–H2_Å": 2.59, "bonded": "H to 1 Ru; H to 1 Al"}}, "at_the_top": {"bonds_to_the_slab_Å": {"H1–Al(s)": [1.81], "H2–Al(s)": [1.77]}, "bader_charge_e": -0.56, "bader_charges_e": {"H1": -0.11, "H2": -0.45}, "work_function_eV": {"the_layer_alone": 3.76, "with_it": 3.85}, "wavenumbers_cm-1": "1159i 450 610 861 1284 1460", "to_the_nearest_spectators_Å": ["H1–C(l) 3.16", "H1–H(l) 3.35"], "structure_Å": "H1 0.00 0.00 0.83; H2 0.80 0.15 1.50; Al(s) 1.54 0.19 -0.10; C(l) -1.16 2.69 2.02; H(l) -2.63 -1.13 2.57"}}, "run_times": ["a search for a fragment's layers with the learned potential PET-MAD (144 atoms): 2,945 s on 16 vCPUs (AMD EPYC).", "anneals by molecular dynamics, and relaxations with a learned potential, and not DFT (104 atoms): 141 s on one shared H100.", "relaxations with a learned potential, and not DFT (104 atoms): 1 s on one shared H100.", "rev-vdW-DF2 relaxation of a slab in our DFT code, 5 runs (104 atoms): 36 to 89 s each on 16 vCPUs (AMD EPYC).", "rev-vdW-DF2 single point on a slab in our DFT code, with a search for lower electronic states, 4 runs (104 to 106 atoms): 25 to 643 s each on 16 vCPUs (AMD EPYC, Intel Xeon).", "a search for a fragment's poses with the learned potential PET-MAD (86 atoms): 145 s on 16 vCPUs (AMD EPYC).", "a search for a step's saddles with the learned potential PET-MAD, 2 runs (86 to 106 atoms): 714 to 1,475 s each on 16 vCPUs (AMD EPYC).", "a search for a fragment's poses among spectators with the learned potential PET-MAD (106 atoms): 261 s on 16 vCPUs (Intel Xeon).", "rev-vdW-DF2 search for a saddle and its ends in our DFT code, with the learned potential PET-MAD choosing the steps (106 atoms): 870 s on 16 vCPUs (Intel Xeon).", "r²SCAN+rVV10 single point on a slab in our DFT code, with a search for lower electronic states, 2 runs (104 to 106 atoms): 277 to 363 s each on 16 vCPUs (Intel Xeon).", "optB88-vdW single point on a slab in our DFT code, with a search for lower electronic states, 2 runs (104 to 106 atoms): 51 to 67 s each on 16 vCPUs (Intel Xeon).", "RPBE single point on a slab in our DFT code, with a search for lower electronic states, 2 runs (104 to 106 atoms): 40 to 77 s each on 16 vCPUs (Intel Xeon).", "rev-vdW-DF2 force constants of an adsorbate by finite differences in our DFT code (106 atoms): 155 s on 16 vCPUs (AMD EPYC)."]}